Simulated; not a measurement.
{"formula": "YbMn2Ge2", "space_group": "I4/mmm", "property": "electric field gradients and quadrupole couplings", "method": {"name": "r²SCAN", "program": "dft", "known_error": "In our tests on 74 crystals, none a known magnet or with a U, 83 quadrupole couplings lay typically 10% from the measured ones, but small ones can be far off, and in four salts with nearly degenerate d orbitals Fe's Mössbauer splittings were mostly 1.6 to 3 times too large."}, "notes": ["The gradients are for atoms at rest. Vzz is the tensor's principal value of largest size. A coupling is the size of eQVzz/h, for the isotope's tabulated quadrupole moment Q (Stone, IAEA, INDC(NDS)-0833, 2021).", "Spin–orbit coupling is left out, which can move the gradients at and beside Yb. In our tests it moved some heavy elements' by next to nothing, and Bi's in Bi₂Se₃ by over half.", "The gradients are those of the magnetic state, whose order, uneven filling of the orbitals or slight distortion can give a site a gradient or an asymmetry that the structure's symmetry forbids. Where it makes a site's atoms differ, the largest is given. An NQR line leaves out the hyperfine field of that order, which would split it.", "The remaining notes are on the crystal's structure and ground state.", "r²SCAN binds trivalent Yb too weakly, by about 0.6 eV for each Yb atom beyond its usual error, and divalent YbCl₂ by 0.4, in our tests against measurement. It also puts Yb's filled 4f levels too high, which narrows the gap of a compound of divalent Yb or closes it.", "r²SCAN can give a metal moments that are too large, or that the real one lacks, and can choose the wrong order.", "r²SCAN's large moments on Mn made several metals' volumes over 5% too large in our tests."], "caution": "Some of these results are doubtful; see the notes after them.", "structure": {"cell": {"a": 4.108, "c": 10.792}, "sites": [["Yb", "2a", 0, 0, 0], ["Mn", "4d", 0, 0.5, 0.25], ["Ge", "4e", 0, 0, 0.3841]], "relaxed_in": "r²SCAN", "starting_structure": "a calculated one from the Materials Project"}, "values": {"sites": {"Yb": {"Vzz_1e21_V_per_m2": null}, "Mn": {"Vzz_1e21_V_per_m2": 0.65, "asymmetry": 0.0, "Vzz_axis": "along c", "isotope": "55Mn", "quadrupole_coupling_size_MHz": 5.17, "highest_NQR_line_MHz": 1.55}, "Ge": {"Vzz_1e21_V_per_m2": 9.23, "asymmetry": 0.0, "isotope": "73Ge", "quadrupole_coupling_size_MHz": 43.7, "highest_NQR_line_MHz": 7.29}}}, "ground_state": {"method": "r²SCAN", "program": "dft", "energy_above_hull_meV_per_atom": 0, "magnetic_order": "antiferromagnetic"}, "notes_on_the_results": {"notes": ["In 10²¹ V/m², Vzz comes out as −2.37 (asymmetry 0.00) at Yb. That isn't given as a value, since the f shell may be partly filled, and this calculation can't be relied on for which of its orbitals are filled.", "By Löwdin's projections, Mn's d orbitals hold 5.61 electrons, and dxy + dx²−y² − (dxz + dyz)/2 − dz² is 0.00, with z along the axis of Vzz. These counts move charge from anions to cations, so they compare only between sites with like neighbours, and to about 0.03 electron. A positive imbalance makes Vzz more positive, but uneven p orbitals, which aren't counted, often outweigh it.", "At Ge, a coarser mesh of k-points may change the gradient by up to a quarter, or by 0.04 × 10²¹ V/m² where it is small.", "The remaining notes are on the crystal's structure and ground state.", "Spin–orbit coupling takes the ground state's density of states at the Fermi level from 0.48 to 1.15 per eV per atom. So large a change may come from a sharp peak, and is then unreliable."]}, "run_times": {"this_property": ["r²SCAN single point with electric field gradients (5 atoms, 4,608 k-points, spin-polarised): 88 s on 16 vCPUs (AMD EPYC).", "r²SCAN single point with electric field gradients (5 atoms, 2,048 k-points, spin-polarised): 2.8 min on 4 vCPUs (AMD EPYC).", "r²SCAN single point (5 atoms, 972 k-points, spin-polarised): 3.0 min on 4 vCPUs (AMD EPYC).", "Together these used 46 vCPU-minutes."]}}